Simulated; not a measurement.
{"formula": "GdRu2", "space_group": "P6_3/mmc", "property": "relaxed structure and ground state", "method": {"name": "r²SCAN+D3", "program": "dft", "in_general": "The crystal is relaxed with density functional theory in a plane-wave PAW code, using r²SCAN+D3, with spin. That is r²SCAN, a meta-GGA functional, with the D3(BJ) correction for dispersion forces. DFT starts from a learned potential's guess (PET-MAD or PET-OMat) where that lies near the starting structure, and from the starting structure too where the guess goes far. A few collinear magnetic orders are tried wherever a moment survives, and the relaxation keeps the starting symmetry unless such an order lowers it. All this is at 0 K, for perfectly ordered crystals, without zero-point energy, spin–orbit coupling or a Hubbard U. D3 adds an attraction between pairs of atoms, whose strength goes by their elements and their numbers of neighbours. It is used with Becke–Johnson damping and without its three-body term. D4 has one, but its pair terms differ too, since they depend on charges and have other fitted numbers. In the binding between layers, chains or molecules, that difference outweighed the triples in about half of 38 crystals that we compared. For some elements the pairs' strength can change abruptly with the number of neighbours, which put steps of up to 75 meV per atom in the energies of their measured crystals as we scaled the cells. Such steps turned up with Cr, Mn, Fe, Co, Ni, Ge, Mo, Tc, Ru, Pd, In, Sn, W, Re, Tl and Pb, though seldom with some of them."}, "notes": ["The dispersion term of r²SCAN+D3 can change abruptly with an atom's number of neighbours. As we scaled measured crystals' cells, this put steps of up to 7 meV per atom in the energies of some with Ru. We didn't check this crystal or its elements' references for such a step. One could make its cell and energy wrong."], "values": {"volume_Å3_per_atom": 17.63, "density_g_per_cm3": 11.29, "formation_energy_eV_per_atom": -0.261, "band_gap_eV": 0.0, "magnetic_order": "ferrimagnetic", "net_spin_moment_μB_per_formula_unit": 6.35, "largest_atomic_spin_moment_μB": 7.16}, "structure": {"cell": {"a": 5.238, "c": 8.902}, "sites": [["Gd", "4f", "1/3", "2/3", 0.0664], ["Ru", "2a", 0, 0, 0], ["Ru", "6h", 0.83, 0.66, 0.25]], "relaxed_in": "r²SCAN+D3", "starting_structure": "a calculated one from the Open Quantum Materials Database", "before_relaxation": {"space_group": "P6_3/mmc", "cell": {"a": 5.271, "c": 8.945}, "sites": [["Gd", "4f", "1/3", "2/3", 0.0667], ["Ru", "2a", 0, 0, 0], ["Ru", "6h", 0.8298, 0.6596, 0.25]]}}, "notes_on_the_results": {"notes": ["Relaxed GdRu₂: space group P6_3/mmc, 12 atoms in the primitive cell, 17.63 Å³ per atom, 11.29 g/cm³", "Neighbours: Gd has 12 Ru (3 at 3.08, 6 at 3.09 and 3 at 3.18 Å) and 4 Gd (3 at 3.25 and 1 at 3.27 Å). Ru1 has 6 Ru at 2.71 Å and 6 Gd at 3.08 Å [icosahedron]. Ru2 has 6 Ru (2 at 2.57, 2 at 2.67 and 2 at 2.71 Å) and 6 Gd (4 at 3.09 and 2 at 3.18 Å) [icosahedron].", "Formation energy: −0.261 eV per atom, from ferromagnetic hcp Gd (space group P6_3/mmc) and hcp Ru (space group P6_3/mmc).", "Magnetism: ferrimagnetic, with a net moment of 6.35 μB per formula unit (μ₀M = 1.399 T). Spins are parallel out to 2.67 Å, and opposed in all of the Gd–Ru2 pairs at 3.09 Å and in all at 3.18 Å. That leaves out the Ru atoms with smaller moments. The moments within atomic spheres, whose radii are about 0.4 of each atom's shortest bond and so grow with it, are Gd 7.16, Ru1 −0.31, Ru2 −0.59 μB.", "This is the lowest state found from 44 collinear starts. On the structure relaxed from parallel spins, rougher runs with fewer k-points give the states these energies in meV per magnetic atom, by the share of pairs that are opposed: this order (none of Ru1–Ru1 at 4.44 Å, none of Ru2–Ru2 at 4.70 Å, none of Gd–Gd at 3.25 Å and all of Gd–Ru1 at 3.08 Å), 0; all of Ru2–Ru2 at 4.70 Å and 3/4 of Gd–Gd at 3.25 Å (0.6 μB on only 3/4 of the Ru), +7.1; half of Gd–Gd at 3.25 Å and all of Gd–Ru1 at 3.08 Å (0.2 to 0.5 μB on only half of the Ru), +10.7. Some spins of a parallel start turned over by themselves, so there is no relaxed parallel state to compare with. The list leaves out further states, from +17.3 up. The atoms that count as magnetic here are all of the Gd and 3/4 of the Ru.", "Band gap (r²SCAN+D3): none, so it is a metal. The density of states at the Fermi level, averaged over about 0.1 eV, is 0.98 per eV per atom. Its spin polarisation is 3%, in favour of the majority spin."]}, "run_times": {"this_calculation": ["r²SCAN+D3 single point, 17 runs (12 atoms, spin-polarised): from 31 s (75 k-points) to 4.8 min (196 k-points, light settings) on 4 vCPUs, summing to 39 min.", "r²SCAN+D3 single point, 3 runs (12 atoms, 196 k-points, spin-polarised, light settings): 45 s to 2.5 min each on 16 vCPUs, summing to 4.1 min.", "r²SCAN+D3 relaxation, 3 runs (12 atoms, spin-polarised): from 19 s (245 k-points, 6 steps) to 20 s (245 k-points, 5 steps) on 16 vCPUs, summing to 59 s.", "r²SCAN+D3 single point, 18 runs (12 atoms, 196 k-points, spin-polarised, light settings): 15 s to 2.9 min each on 4 vCPUs, summing to 20 min.", "r²SCAN+D3 single point, 9 runs (12 atoms, spin-polarised): from 11 s to 86 s (both of those: 196 k-points, light settings) on 16 vCPUs, summing to 5.1 min.", "r²SCAN+D3 single point with band energies (12 atoms, 600 k-points, bands at 125 k-points, spin-polarised): 46 s on 16 vCPUs (Intel Xeon).", "s-dftd3, D3 dispersion energies at several volumes (12 atoms): 1 s on 4 vCPUs (AMD EPYC).", "Together these used 6.9 vCPU-hours."]}}